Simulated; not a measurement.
{"formula": "ScNiBN", "space_group": "P4/nmm", "property": "plasma frequency and Fermi velocity", "method": {"name": "r²SCAN", "program": "The DFT code and BoltzTraP2 26.3.1", "known_error": "In our tests on 28 metals, its plasma frequencies missed the measured ones by 13% in the median and were mostly too high, most of all in the magnets Fe and FeSn, at 1.7 and 2.6 times the measured."}, "notes": ["BoltzTraP2 interpolated the bands from 234 irreducible k-points. The sums over the Fermi surface are at 300 K, without spin–orbit coupling. The plasma frequency is Drude's, unscreened. All electrons are taken to have one mean free path λ, which isn't calculated. Correlations that make electrons heavier are left out."], "structure": {"origin_choice": 2, "cell": {"a": 3.314, "c": 7.307}, "sites": [["Sc", "2c", 0.25, 0.25, 0.3407], ["Ni", "2a", 0.75, 0.25, 0], ["B", "2c", 0.25, 0.25, 0.8313], ["N", "2c", 0.25, 0.25, 0.6338]], "relaxed_in": "r²SCAN", "starting_structure": "a calculated one, made by putting other elements into a structure from the Materials Project or the Crystallography Open Database and relaxing it with the learned potential PET-OMat"}, "values": {"plasma_frequency_eV": 4.56, "rms_fermi_velocity_1e5_m_per_s": 4.7, "resistivity_times_mean_free_path_1e-16_ohm_m2": 11.7, "lowest_plasma_frequency_eV": 4.32, "highest_plasma_frequency_eV": 5.01, "resistivity_times_mean_free_path_along_best_axis_1e-16_ohm_m2": 11.1, "resistivity_times_mean_free_path_along_worst_axis_1e-16_ohm_m2": 12.0}, "ground_state": {"method": "r²SCAN", "program": "dft", "energy_above_hull_meV_per_atom": 23, "magnetic_order": "none"}, "notes_on_the_results": {"notes": ["The plasma frequency is 4.32 eV in the ab plane and 5.01 along c, with a root mean square of 4.56. On their own k-mesh, these sums have 0.36 states per eV and atom at the Fermi level.", "The resistivity times λ is 12.0 × 10⁻¹⁶ Ω m² in the ab plane and 11.1 along c, with a harmonic mean of 11.7."]}, "run_times": {"this_property": ["r²SCAN single point with band energies, 2 runs (8 atoms, 576 k-points): 12 s (bands at 105 k-points) and 17 s (bands at 234 k-points) on 4 vCPUs (AMD EPYC).", "r²SCAN single point with band energies (8 atoms, 576 k-points, bands at 320 k-points): 10 s on 16 vCPUs (AMD EPYC).", "BoltzTraP2, band interpolation and Boltzmann transport, 2 runs (8 atoms, 5 bands): 6 s (105 irreducible k-points) and 6 s (234 irreducible k-points) on 4 vCPUs (AMD EPYC).", "Together these used 5.4 vCPU-minutes."]}}